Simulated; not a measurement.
{"material": "amorphous SiO₂/largely crystalline HfO₂ with an oxide layer of 50% Pa and 50% Ti, at 3.6×10¹⁴ cations/cm²", "family": "thinner and thicker dipole layers between amorphous silica and largely crystalline hafnia", "design": {"dopant": "Pa", "codopant": "Ti", "share": 50, "cations": 4}, "added_cations_1e14_per_cm2": {"Pa": 1.81, "Ti": 1.81}, "method": "Learned potentials made this structure. NEP89 quenched the two films, and PET-MAD relaxed them, and then, with every mass set to 25 u, melted the middle of the stack at 5000 K, held it at 3200 K for 4.5 ps, cooled it to 1400 K in 9 ps and then to 100 K, and relaxed it. r²SCAN at 500 eV (PAW, Γ point, dipole correction) then relaxed it for up to 12 steps, towards 0.12 eV/Å. Atoms tagged 0 stayed where the potentials put them, and those tagged 2 moved as one body. The undoped stacks' and crystalline oxides' values were calculated beforehand in the DFT code, with the same PAW files. A threshold shift is the vacuum step of a blank, which is the same stack with a layer of HfO₂, less this stack's. The blank's layer has as many cations as this one. What HSE06 adds to the blank is taken from a blank with eight. No cell was tested for whether bonds still join the silica to the hafnia.", "check_against_measurements": "At this dose the method failed its check. With La, Al and Y, mean shifts from the blank were 0.165 V off, where predicting no shift gives 0.166, though the three came out in the measured order. From the stack with no layer, which wasn't the check's zero, they were 0.05 V off. The measured values were interpolated or scaled from other doses, and the other elements and quantities are unchecked at this one. No measured shift was compared for Pa. Measured with Ti alone, in other stacks: about +0.25 V for 1 nm of its oxide (Maeng et al., Applied Physics Letters 96, 082905, 2010).", "limits": "There is no silicon channel, gate metal or fixed charge, and the layer was put at the interface by hand. The potentials have no explicit long-range electrostatics. PET-MAD's energies favour large dipoles more than r²SCAN's do, so it probably exaggerates differences between layers. The slab's free faces can set its gap. The melt's height is fixed by an assumed volume for each oxide, which the added thickness mostly repeats.", "note": "This is one small glass. Its step scatters from glass to glass by 0.6 to 1.2 V, depending on the layer, so only the mean of many is a prediction. A state's shares are as the DFT code divides it among the atoms, and another division would give other shares.", "zero_of_the_shifts": "The blank only adds HfO₂ to HfO₂, which should shift nothing, yet its vacuum step lies 0.21 ± 0.05 V from that of the stack with no layer, for an unknown cause. So the zero of these shifts is unsure by about that much, and those from the blank were mostly more negative than the measured ones. This layer's mean shift is negative from the blank and positive from the stack with no layer, so the calculation doesn't show which way it moves a threshold.", "threshold_shift_of_all_cells_V": {"mean": -0.113, "standard_error": 0.058, "cells": 128, "mean_from_the_stack_with_no_layer": 0.1}, "r2SCAN": {"vacuum_step_hafnia_less_silica_eV": -0.529, "slab_gap_eV": 3.164, "highest_filled_state_shares": {"Si": 0.0, "O": 0.94, "Hf": 0.05, "Pa": 0.0, "Ti": 0.0}, "lowest_empty_state_shares": {"Si": 0.01, "O": 0.1, "Hf": 0.0, "Pa": 0.86, "Ti": 0.02}, "threshold_shift_V": -0.912, "largest_force_left_eV_per_angstrom": 0.087, "dopants": {"Pa": {"effective_coordination_number": 3.81, "oxygen_bond_angstrom": 2.06, "share_of_its_oxygens_on_Si": 0.33, "share_of_its_oxygens_on_Hf": 0.56}, "Ti": {"effective_coordination_number": 4.5, "oxygen_bond_angstrom": 1.882, "share_of_its_oxygens_on_Si": 0.2, "share_of_its_oxygens_on_Hf": 0.6}}, "Si_O_Si_bridges": 44, "oxygens_on_one_Si": 8, "O_O_bonds": 0}, "structure_from_the_learned_potentials": {"cell_angstrom": [10.5, 10.5, 28.0], "elements": "Si Si Si O O Si O Si O O O O O Si O Si O Si O O O Si O O Si O O O O O Si Si Si O Si Si O Si O O O O Si O Si O O O O O Si Si O O O Si Si O O O Si O O Si O O O O O O O O O O Hf O Hf Hf Hf O O Hf O O O O O O Hf Hf O Hf Hf O O Hf Hf O O Hf Hf Hf O O O Hf O Hf O Hf Hf O O O O O Hf O O Hf O O O O O O O O O O Hf O O O O O Hf O O Hf O O O Hf Pa O Ti O O O O O O O Pa Ti O", "tags": "0111111110000101010111011111001000110011111001111100000000010000100101112111222211211221122121221212212121112212111211221111212112112221212222211111111111111", "positions_angstrom": [[6.223, 4.49, 6.521], [5.988, 4.341, 9.601], [8.38, 2.628, 10.342], [3.915, 2.551, 12.245], [0.741, 7.754, 15.584], [1.745, 5.685, 10.392], [1.129, 4.938, 9.103], [10.182, 6.589, 15.575], [6.534, 8.535, 16.932], [4.187, 0.811, 5.871], [7.568, 8.087, 5.972], [6.368, 3.982, 8.049], [7.666, 4.291, 5.773], [3.596, 7.882, 11.207], [9.73, 7.758, 7.454], [4.78, 1.198, 12.038], [4.166, 2.169, 8.065], [7.885, 1.078, 12.912], [9.373, 4.705, 7.708], [8.701, 1.996, 11.789], [4.071, 0.007, 12.847], [4.617, 9.138, 13.534], [4.89, 8.663, 6.326], [0.91, 5.942, 19.03], [8.41, 9.287, 11.311], [6.317, 5.865, 10.004], [7.673, 7.881, 10.916], [7.346, 10.394, 10.677], [3.679, 10.112, 8.164], [10.27, 10.38, 7.181], [7.535, 0.24, 9.112], [9.988, 9.17, 8.195], [6.169, 7.696, 6.781], [6.127, 0.39, 8.346], [6.372, 7.47, 9.979], [3.725, 4.022, 11.585], [9.416, 6.224, 5.424], [9.2, 7.764, 5.919], [9.649, 3.603, 10.104], [2.144, 4.463, 11.418], [3.773, 7.918, 12.826], [0.686, 6.908, 10.69], [0.901, 8.518, 10.398], [8.571, 9.499, 8.872], [10.389, 3.931, 8.72], [5.044, 8.211, 10.554], [8.372, 1.625, 9.065], [6.971, 3.372, 10.441], [3.154, 6.529, 10.389], [10.031, 9.177, 11.012], [9.216, 4.729, 6.078], [3.746, 9.859, 6.544], [6.428, 7.874, 8.405], [5.076, 3.48, 5.916], [2.205, 9.547, 6.004], [0.645, 10.102, 5.848], [0.906, 2.618, 6.178], [0.977, 9.071, 8.815], [0.717, 1.18, 5.376], [4.483, 4.025, 10.125], [3.995, 2.358, 6.445], [5.842, 6.102, 6.483], [2.51, 2.918, 6.053], [4.596, 0.791, 8.827], [4.653, 0.905, 10.425], [0.59, 2.769, 7.798], [10.373, 3.712, 5.502], [2.358, 8.933, 10.956], [10.183, 8.895, 5.153], [6.173, 8.91, 13.157], [6.29, 1.347, 12.665], [4.429, 5.05, 12.6], [9.763, 4.6, 21.025], [6.601, 3.586, 18.023], [8.013, 4.88, 17.448], [1.335, 3.159, 19.13], [1.014, 0.465, 21.318], [6.263, 8.373, 22.415], [2.759, 3.127, 22.417], [6.263, 9.847, 21.026], [4.172, 2.895, 18.119], [10.008, 1.994, 18.714], [6.262, 1.875, 20.832], [7.201, 4.332, 13.084], [0.261, 3.041, 14.043], [4.511, 1.83, 22.79], [1.013, 1.835, 22.79], [4.408, 0.697, 19.31], [5.999, 1.798, 18.707], [9.762, 3.129, 22.417], [2.764, 9.85, 21.032], [9.814, 7.626, 18.764], [6.26, 3.125, 22.417], [1.272, 8.36, 18.689], [1.013, 7.083, 22.791], [9.766, 8.378, 22.419], [10.351, 1.552, 15.409], [2.763, 1.877, 20.832], [6.051, 0.463, 17.263], [4.512, 0.463, 21.317], [4.51, 5.712, 21.31], [7.974, 10.066, 17.485], [6.266, 7.123, 20.828], [4.596, 8.47, 18.695], [8.008, 1.83, 22.788], [1.323, 9.265, 16.739], [6.046, 6.54, 14.446], [2.662, 1.624, 18.647], [8.014, 7.08, 22.784], [1.012, 5.716, 21.314], [6.338, 7.372, 18.712], [1.009, 4.277, 22.844], [4.622, 5.906, 19.16], [9.152, 1.288, 17.001], [8.244, 9.744, 15.431], [4.511, 4.271, 22.838], [1.078, 4.426, 17.578], [0.935, 0.602, 19.156], [9.769, 1.879, 20.834], [2.763, 8.376, 22.417], [3.082, 8.121, 16.837], [9.213, 6.682, 16.949], [9.139, 6.606, 14.304], [7.989, 0.966, 19.158], [8.011, 4.273, 22.84], [8.05, 6.039, 19.193], [9.765, 9.85, 21.03], [6.302, 6.021, 17.164], [9.598, 3.892, 18.126], [6.262, 4.597, 21.025], [2.864, 7.098, 18.613], [7.981, 8.626, 19.019], [4.514, 7.078, 22.784], [2.761, 7.127, 20.83], [9.773, 7.129, 20.831], [2.997, 0.123, 17.186], [8.011, 5.712, 21.313], [4.96, 4.144, 15.422], [2.759, 4.599, 21.029], [8.012, 0.462, 21.317], [4.515, 9.52, 22.842], [8.011, 9.522, 22.843], [1.015, 9.525, 22.847], [4.776, 4.637, 17.352], [7.291, 8.139, 14.805], [8.201, 4.219, 15.57], [5.631, 4.878, 13.944], [0.331, 5.114, 15.73], [9.875, 9.255, 17.501], [0.89, 10.499, 15.226], [8.439, 10.007, 12.794], [2.866, 5.392, 17.334], [4.684, 9.241, 15.144], [1.055, 2.407, 16.847], [9.116, 4.115, 13.754], [4.459, 9.462, 17.034], [8.492, 1.763, 14.239]]}, "structure_after_r2SCAN": {"cell_angstrom": [10.5, 10.5, 28.0], "elements": "Si Si Si O O Si O Si O O O O O Si O Si O Si O O O Si O O Si O O O O O Si Si Si O Si Si O Si O O O O Si O Si O O O O O Si Si O O O Si Si O O O Si O O Si O O O O O O O O O O Hf O Hf Hf Hf O O Hf O O O O O O Hf Hf O Hf Hf O O Hf Hf O O Hf Hf Hf O O O Hf O Hf O Hf Hf O O O O O Hf O O Hf O O O O O O O O O O Hf O O O O O Hf O O Hf O O O Hf Pa O Ti O O O O O O O Pa Ti O", "tags": "0111111110000101010111011111001000110011111001111100000000010000100101112111222211211221122121221212212121112212111211221111212112112221212222211111111111111", "positions_angstrom": [[6.223, 4.49, 6.521], [5.986, 4.324, 9.613], [8.396, 2.622, 10.404], [3.795, 2.418, 12.222], [0.504, 7.476, 15.836], [1.749, 5.656, 10.365], [1.126, 4.952, 9.054], [9.946, 6.31, 15.851], [6.245, 8.228, 17.138], [4.187, 0.811, 5.871], [7.568, 8.087, 5.972], [6.368, 3.982, 8.049], [7.666, 4.291, 5.773], [3.572, 7.846, 11.205], [9.73, 7.758, 7.454], [4.697, 1.082, 12.044], [4.166, 2.169, 8.065], [7.786, 0.981, 12.929], [9.373, 4.705, 7.708], [8.629, 1.982, 11.872], [4.046, -0.117, 12.897], [4.536, 9.001, 13.616], [4.89, 8.663, 6.326], [0.671, 5.627, 19.255], [8.38, 9.23, 11.331], [6.237, 5.862, 9.992], [7.65, 7.83, 10.905], [7.313, 10.331, 10.682], [3.679, 10.112, 8.164], [10.27, 10.38, 7.181], [7.524, 0.222, 9.136], [9.988, 9.17, 8.195], [6.169, 7.696, 6.781], [6.127, 0.39, 8.346], [6.337, 7.46, 9.975], [3.672, 3.908, 11.582], [9.416, 6.224, 5.424], [9.2, 7.764, 5.919], [9.69, 3.549, 10.113], [2.117, 4.389, 11.34], [3.712, 7.818, 12.822], [0.687, 6.876, 10.678], [0.885, 8.492, 10.397], [8.571, 9.499, 8.872], [10.389, 3.931, 8.72], [5.02, 8.208, 10.566], [8.351, 1.61, 9.137], [7.029, 3.442, 10.475], [3.155, 6.493, 10.372], [10.002, 9.125, 11.018], [9.216, 4.729, 6.078], [3.746, 9.859, 6.544], [6.428, 7.874, 8.405], [5.076, 3.48, 5.916], [2.205, 9.547, 6.004], [0.645, 10.102, 5.848], [0.906, 2.618, 6.178], [0.977, 9.071, 8.815], [0.717, 1.18, 5.376], [4.505, 3.941, 10.163], [3.995, 2.358, 6.445], [5.842, 6.102, 6.483], [2.51, 2.918, 6.053], [4.596, 0.791, 8.827], [4.608, 0.824, 10.426], [0.59, 2.769, 7.798], [10.373, 3.712, 5.502], [2.34, 8.9, 10.959], [10.183, 8.895, 5.153], [6.114, 8.73, 13.349], [6.207, 1.26, 12.633], [4.297, 4.891, 12.683], [9.539, 4.265, 21.246], [6.36, 3.28, 18.246], [7.792, 4.55, 17.703], [1.132, 2.828, 19.341], [0.79, 0.13, 21.539], [6.039, 8.038, 22.636], [2.535, 2.792, 22.638], [6.039, 9.512, 21.247], [3.952, 2.555, 18.286], [9.779, 1.652, 18.923], [6.038, 1.54, 21.053], [6.968, 4.106, 13.369], [0.024, 2.82, 14.286], [4.287, 1.495, 23.011], [0.788, 1.5, 23.011], [4.191, 0.377, 19.531], [5.769, 1.482, 18.925], [9.538, 2.794, 22.638], [2.54, 9.515, 21.252], [9.584, 7.33, 19.008], [6.035, 2.79, 22.638], [1.066, 8.034, 18.892], [0.788, 6.748, 23.012], [9.542, 8.042, 22.64], [10.09, 1.277, 15.609], [2.539, 1.542, 21.053], [5.839, 0.163, 17.482], [4.288, 0.128, 21.538], [4.286, 5.376, 21.531], [7.737, 9.763, 17.693], [6.042, 6.788, 21.049], [4.353, 8.144, 18.89], [7.784, 1.495, 23.009], [1.084, 8.997, 16.975], [5.68, 6.32, 14.653], [2.458, 1.296, 18.881], [7.789, 6.745, 23.005], [0.788, 5.381, 21.535], [6.1, 7.041, 18.936], [0.784, 3.942, 23.065], [4.408, 5.577, 19.366], [8.889, 0.98, 17.187], [8.018, 9.372, 15.632], [4.287, 3.936, 23.059], [0.84, 4.112, 17.827], [0.722, 0.272, 19.353], [9.544, 1.544, 21.054], [2.539, 8.04, 22.638], [2.871, 7.812, 17.004], [8.969, 6.4, 17.207], [8.886, 6.305, 14.59], [7.774, 0.64, 19.366], [7.787, 3.938, 23.06], [7.812, 5.724, 19.421], [9.541, 9.515, 21.251], [6.089, 5.703, 17.365], [9.361, 3.564, 18.411], [6.038, 4.262, 21.246], [2.648, 6.782, 18.823], [7.728, 8.309, 19.215], [4.29, 6.743, 23.005], [2.537, 6.792, 21.051], [9.549, 6.794, 21.052], [2.791, -0.2, 17.398], [7.787, 5.377, 21.534], [4.694, 3.882, 15.6], [2.535, 4.264, 21.25], [7.788, 0.126, 21.538], [4.29, 9.185, 23.063], [7.787, 9.187, 23.064], [0.791, 9.19, 23.068], [4.547, 4.314, 17.553], [6.98, 7.818, 15.075], [8.045, 3.841, 15.845], [5.366, 4.639, 14.127], [0.093, 4.838, 15.99], [9.658, 8.98, 17.769], [0.636, 10.227, 15.464], [8.38, 9.947, 12.8], [2.638, 5.074, 17.568], [4.498, 9.01, 15.24], [0.761, 2.106, 17.064], [8.91, 3.924, 14.025], [4.229, 9.109, 17.192], [8.29, 1.569, 14.338]]}, "run_times": ["melt and quench of 2 cells with the learned potential PET-MAD, 64 runs (157 atoms): 2,881 to 5,072 s each on 4 vCPUs (AMD EPYC, Intel Xeon).", "r²SCAN relaxation, 128 runs (157 atoms): 194 to 1,286 s each on 16 vCPUs (AMD EPYC, Intel Xeon).", "HSE06 single point, 4 runs (157 atoms): 409 to 692 s each on 16 vCPUs (AMD EPYC)."]}